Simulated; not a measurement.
{"formula": "CaHfPt", "space_group": "P4/nmm", "property": "Bader charges", "method": {"name": "r²SCAN, with Bader's analysis of the density", "program": "our DFT code", "known_error": "In our tests on over 100 crystals, our DFT code's and VASP's mean charges of an element differed by 0.01 e in the median, and by about 0.3 e at most, in perchlorates, where our DFT code's match a calculation with all the electrons."}, "notes": ["A Bader charge is not an oxidation state: in a salt it's usually smaller, and in an alloy it also counts how the atoms share the space.", "Our own script averages the atoms' charges, and gives any maximum of the density on a bond between two like atoms of a non-metal or metalloid to those atoms.", "Electrons between the atoms, as in an electride, count as an atom's unless the density has a maximum there.", "The values leave out spin–orbit coupling."], "values": {"mean_charges_e": {"Ca": 1.36, "Hf": 1.45, "Pt": -2.81}, "mean_basin_volumes_Å3": {"Ca": 16.5, "Hf": 16.7, "Pt": 42.2}}, "structure": {"origin_choice": 2, "cell": {"a": 4.632, "c": 7.025}, "sites": [["Ca", "2c", 0.25, 0.25, 0.3726], ["Hf", "2a", 0.75, 0.25, 0], ["Pt", "2c", 0.25, 0.25, 0.8122]], "relaxed_in": "r²SCAN", "starting_structure": "a calculated one from the Alexandria database"}, "ground_state": {"method": "r²SCAN", "program": "our DFT code", "energy_above_hull_meV_per_atom": 8, "magnetic_order": "none"}, "run_times": {"this_property": ["Our DFT code, r²SCAN single point with Bader charges (6 atoms, 576 k-points): 23 s on 4 vCPUs (AMD EPYC)."]}}